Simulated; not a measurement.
{"formula": "Cs2CdH2Br6", "space_group": "C2/m", "property": "band gap", "method": {"name": "HSE06, without phonons or spin–orbit coupling, but for the values that name the coupling", "program": "dft", "known_error": "In our tests on 31 oxides and halides of Zn, Cd, Ga, In, Ge, Sn or Sb, HSE06's gap was nearly always narrower than the measured one, by 0.55 eV on average."}, "notes": ["Coordinates of k are in the reciprocal axes of the conventional cell."], "structure": {"cell": {"a": 12.586, "b": 7.837, "c": 8.865, "beta": 130.21}, "sites": [["Cs", "4i", 0.2402, 0, 0.7291], ["Cd", "2a", 0, 0, 0], ["H", "4i", 0.3721, 0, 0.2463], ["Br", "4i", 0.3032, 0, 0.3283], ["Br", "8j", 0.0147, 0.24, 0.7957]], "relaxed_in": "r²SCAN+rVV10", "starting_structure": "a calculated one from the Alexandria database"}, "values": {"band_gap_eV": 3.82, "gap_type": "indirect", "valence_top_at": "zone-boundary point k = (0, 0, 0.5)", "conduction_bottom_at": "Γ", "least_direct_gap_eV": 3.92, "least_direct_gap_at": "Γ", "band_gap_with_spin_orbit_eV": 3.8}, "ground_state": {"method": "r²SCAN+rVV10", "program": "dft", "energy_above_hull_meV_per_atom": 54, "band_gap_eV": 3.21, "magnetic_order": "none"}, "notes_on_the_results": {"notes": ["The gap with spin–orbit coupling is HSE06's, less the 0.02 eV that the coupling takes from the gap in r²SCAN on this structure."]}, "run_times": {"this_property": ["HSE06 single point with band energies (11 atoms, 16 k-points, bands at 4 k-points): 11 s on 16 vCPUs (Intel Xeon).", "r²SCAN single point, 2 runs (11 atoms): 10 s (3×3×3 k-mesh) and 25 s (5×5×5 k-mesh) on 4 vCPUs (Intel Xeon).", "r²SCAN single point with band energies (11 atoms, 3×3×3 k-mesh, bands at 68 k-points): 6 s on 16 vCPUs (Intel Xeon).", "r²SCAN single point with band energies (11 atoms, 3×3×3 k-mesh, bands at 20 k-points): 10 s on 4 vCPUs (Intel Xeon).", "r²SCAN+SOC single point with band energies (11 atoms, 3×3×3 k-mesh, with a search for the band edges over many further k-points): 11 s on 16 vCPUs (Intel Xeon).", "Together these used 10 vCPU-minutes.", "Of these, the runs added for a study of the band edges with spin–orbit coupling (methods run: r²SCAN, r²SCAN+SOC) used 7.5 vCPU-minutes.", "A calculation may also rest on runs that weren't added for it."]}}